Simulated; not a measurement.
{"reaction": "SnMe(NMe2)3 + H2O → Sn(NMe2)3(OH) + CH4", "what": "Exchange of Me in tris(dimethylamido)(methyl)tin with H2O, in the gas", "ligands": {"Me": "methyl", "NMe2": "dimethylamido", "OH": "hydroxo"}, "about": "Each species is calculated as one uncharged molecule in vacuum, in its lowest form found, whatever its form in a real solid, liquid or vapour. Molecules are chosen to fill series, and some have never been made.", "series": ["Exchange of X in Sn(NMe2)3X with H2O, in the gas", "Exchange of Me in SnMe(NMe2)3 with a co-reactant, in the gas"], "method": {"program": "The DFT code, in Gaussian basis sets, with all electrons and scalar relativity (X2C).", "structures": "Shapes, conformers and spins were searched with the learned potential OrbMol-v2. The lowest few of each spin were then relaxed in PBE0-D3(BJ), which also gave the harmonic vibrations. That used x2c-TZVPPall on C and H, and the energies' basis on other atoms.", "energies": "Single points on those structures, each with a search for lower electronic states, in x2c-TZVPPall (quadruple zeta from K on) with added diffuse functions, and with no counterpoise correction. Open shells are unrestricted, and so is a singlet where that lowers it. Each species has the spin that is lowest in ωB97M-V, which is the main method. ωB97M(2) is a double hybrid.", "CCSD(T)": "On restricted Hartree–Fock orbitals, in x2c-TZVPPall, plus MP2's change on going to x2c-QZVPPall with added diffuse functions. Hf to Hg instead have cc-pwCVTZ-PP and cc-pwCVQZ-PP, with core potentials. The valence is correlated, with any shells just under it, and the rest is frozen. It isn't extrapolated to a complete basis.", "thermal_terms": "An ideal gas at 1 bar, of rigid rotors with PBE0-D3(BJ)'s unscaled harmonic vibrations. The entropy of modes under about 100 cm⁻¹ is damped by Grimme's formula. Only one conformer counts, so entropies and free energies of floppy molecules are rough. All the methods share these terms, and the spin–orbit shift.", "charges_and_bond_orders": "Intrinsic charges and spin populations come from the DFT code's own form of intrinsic atomic orbitals, and bond orders are Wiberg–Mayer indices in similar orbitals.", "spin_orbit_coupling": "Its shift is that of self-consistent two-component PBE0, in a triple-zeta basis with spin–orbit core potentials on heavy atoms. A light degenerate radical has its first-order lowering instead, and a free F, Cl or Br atom has its hydride's shift plus that lowering (an atom's from the DFT code's built-in PBE atom)."}, "check_against_measurements": "This reaction counts as unchecked, as the check had too few cases like it. On 30 measured exchange enthalpies (nearly all the mean, per ligand, of replacing all of a centre's halides, methyls or hydrides with HF or water), ωB97M-V is off by a mean of 5 kJ/mol (11%), and passes the marks that were set beforehand.", "check_of_the_search": "Of 139 random reactions that were searched again, with 2.5 times the effort and other random starts, 0 of 263 species and 2 of 32 saddles came out over 4 kJ/mol lower. The largest fall in a barrier was 41 kJ/mol (13%). The reaction enthalpies moved by a mean of 0.1 kJ/mol (0.04%). That leaves out 1 whose repeat hadn't ended.", "products_less_reactants": {"enthalpy_at_298_K_kJ_per_mol": {"ωB97M-V": -42.9, "PBE0-D3(BJ)": -38.8, "r²SCAN-D4": -50.9, "ωB97M(2)": -46.2, "CCSD(T)": -42.4}, "agreement": "The 5 values agree on its sign. They span 12 kJ/mol, or 28% of ωB97M-V's.", "its_parts_kJ_per_mol": {"ωB97M-V electronic energy": -43.9, "spin–orbit shift": 0.2, "PBE0-D3(BJ) zero-point energy": 1.6, "heating to 298 K": -0.8}, "PBE0-D3(BJ)_entropy_at_298_K_J_per_mol_K": -2, "ωB97M-V_Gibbs_energy_at_1_bar_kJ_per_mol": {"298 K": -42, "500 K": -42, "700 K": -42}, "D3(BJ)_dispersion's_part_of_PBE0's_value_kJ_per_mol": 5.2}, "barrier": {"path": "One step, in the reactant's spin, in which one molecule of the co-reactant binds to the centre, and passes a hydrogen to the leaving ligand's donor atom. No other mechanism was searched, and one may be faster. Any complex of the two reactants isn't calculated here. Where a Lewis acid meets a base such as NH3 or H2O, the barrier from their complex can be higher by 100 kJ/mol or more.", "search": "It's the lowest found in 40 tries with the learned potential OrbMol-v2, refined in PBE0-D3(BJ). Only the potential's own saddle, which lies close by, was followed downhill to both sides.", "check_against_measurements": "This kind of step is unchecked, as the check had no such case. A check on 9 measured activation energies (of β-hydride elimination from alkyls of B, Al and Ga, and of the decay of SiH4, Si2H6 and GeH4) missed its marks, as only 5 gave a saddle in PBE0. With ωB97M-V added for such saddles, 9 of the same cases give one, and ωB97M-V is off by a mean of 10 kJ/mol (6.3%), and most on Si2H6, whose saddle lies under its products. Its changes between like molecules are 83% off, and too few are clear for a verdict.", "from_the_separate_reactants_to_the_saddle_without_tunnelling": {"enthalpy_at_298_K_kJ_per_mol": {"ωB97M-V": 129.8, "PBE0-D3(BJ)": 122.4, "r²SCAN-D4": 105.6, "ωB97M(2)": 133.6, "CCSD(T)": 137.0}, "agreement": "The 5 values agree on its sign. They span 31 kJ/mol, or 24% of ωB97M-V's.", "its_parts_kJ_per_mol": {"ωB97M-V electronic energy": 138.6, "spin–orbit shift": 0.2, "PBE0-D3(BJ) zero-point energy": -2.9, "heating to 298 K": -6.1}, "PBE0-D3(BJ)_entropy_at_298_K_J_per_mol_K": -163, "ωB97M-V_Gibbs_energy_at_1_bar_kJ_per_mol": {"298 K": 178, "500 K": 210, "700 K": 241}, "D3(BJ)_dispersion's_part_of_PBE0's_value_kJ_per_mol": -12.4}, "saddle_in_PBE0-D3(BJ)": {"imaginary_wavenumber_cm⁻¹": 1372, "breaking": [{"bond": "O–H", "length_Å": 1.214, "order": 0.4}, {"bond": "Sn–C", "length_Å": 2.488, "order": 0.32}], "forming": [{"bond": "C–H", "length_Å": 1.409, "order": 0.41}, {"bond": "Sn–O", "length_Å": 2.184, "order": 0.37}], "moving_hydrogen's_intrinsic_charge_e": 0.3, "centre's_intrinsic_charge_e": 1.53, "atoms_Å": "Sn 0.000 0.000 0.000; C -2.224 -0.352 1.057; H -3.297 -0.431 0.840; H -2.107 0.509 1.718; H -1.951 -1.258 1.600; C 0.993 -1.814 -2.261; N 1.254 -1.212 -0.982; C 2.567 -1.511 -0.472; H 1.109 -2.907 -2.214; H -0.021 -1.599 -2.593; H 1.691 -1.447 -3.027; H 2.741 -1.004 0.477; H 3.347 -1.187 -1.177; H 2.706 -2.591 -0.314; C -0.927 2.883 -0.116; N 0.107 1.962 -0.513; C 1.420 2.563 -0.494; H -1.908 2.403 -0.134; H -0.966 3.733 -0.810; H -0.784 3.301 0.895; H 2.177 1.843 -0.814; H 1.458 3.409 -1.192; H 1.717 2.945 0.496; C 0.864 -1.443 2.503; N 0.825 -0.153 1.865; C 0.562 0.910 2.800; H 1.034 -2.234 1.770; H 1.685 -1.486 3.231; H -0.062 -1.684 3.051; H 0.515 1.873 2.288; H -0.378 0.778 3.361; H 1.370 0.974 3.541; O -1.594 -0.331 -1.456; H -2.074 -0.291 -0.342; H -1.735 0.459 -1.987"}}, "rates": {"method": "Transition-state theory for this one path, with no tunnelling or recrossing, for a free precursor molecule in 100 Pa of the co-reactant. It's capped where the step or its reverse would outrun the collisions of hard spheres 5 Å across. Where the two bind by over about 90 kJ/mol, most of the precursor can be held as their complex, and reacts more slowly than this. It's the forward rate alone, in the high-pressure limit, so a small molecule at a reactor's pressure can be far slower, and a surface far faster. The rates aren't checked against measurements, and an error of 10 kJ/mol changes one 8-fold at 300 °C. The methods share their entropies, whose error can be tenfold too, and isn't in the spread.", "200 °C": {"log10_of_the_rate_per_s": {"ωB97M-V": -12.8, "PBE0-D3(BJ)": -11.9, "r²SCAN-D4": -10.1, "ωB97M(2)": -13.2, "CCSD(T)": -13.5}, "spread_across_methods_in_powers_of_ten": 3.5, "in_ωB97M-V": {"set_by": "the saddle", "ΔH_kJ_per_mol": 130, "log10_of_the_prefactor_of_exp(−ΔH/RT)_per_s": 1.6}}, "300 °C": {"log10_of_the_rate_per_s": {"ωB97M-V": -10.1, "PBE0-D3(BJ)": -9.4, "r²SCAN-D4": -7.9, "ωB97M(2)": -10.5, "CCSD(T)": -10.8}, "spread_across_methods_in_powers_of_ten": 2.9, "in_ωB97M-V": {"set_by": "the saddle", "ΔH_kJ_per_mol": 131, "log10_of_the_prefactor_of_exp(−ΔH/RT)_per_s": 1.8}}, "400 °C": {"log10_of_the_rate_per_s": {"ωB97M-V": -8.2, "PBE0-D3(BJ)": -7.7, "r²SCAN-D4": -6.4, "ωB97M(2)": -8.5, "CCSD(T)": -8.8}, "spread_across_methods_in_powers_of_ten": 2.4, "in_ωB97M-V": {"set_by": "the saddle", "ΔH_kJ_per_mol": 132, "log10_of_the_prefactor_of_exp(−ΔH/RT)_per_s": 2.0}}}, "species": [{"species": "SnMe(NMe2)3", "name": "tris(dimethylamido)(methyl)tin", "formula": "C7H21N3Sn", "spin": "singlet", "starts_relaxed": {"by the learned potential": 32, "by DFT, until clearly higher": 2}, "in_PBE0-D3(BJ)": {"bonds_to_the_centre": [{"ligand": "Me", "count": 1, "distances_Å": {"Sn–C": 2.135}, "bond_order": 0.85, "relaxed_force_constant_N_per_m": 215, "ligand's_intrinsic_charge_e": -0.27}, {"ligand": "NMe2", "count": 3, "distances_Å": {"Sn–N": 2.029}, "bond_order": 0.77, "relaxed_force_constant_N_per_m": 253, "ligand's_intrinsic_charge_e": -0.39}], "angles_degrees": {"C–Sn–N": [109, 120], "N–Sn–N": [101, 117]}, "centre's_charge_e": {"intrinsic": 1.41, "Bader": 2.02}, "dipole_moment_D": 1.13, "highest_filled_level_eV": -5.62, "orbital_gap_eV": 5.24, "zero_point_energy_kJ_per_mol": 736.8, "entropy_at_298_K_J_per_mol_K": 565, "strongest_harmonic_infrared_bands_[cm⁻¹,km/mol]": [[990, 306], [1238, 157], [2946, 544], [2953, 164], [3001, 378]], "atoms_Å": "Sn 0.000 0.000 0.000; C -2.044 -0.617 -0.021; H -2.443 -0.595 -1.034; H -2.629 0.054 0.607; H -2.119 -1.631 0.369; C 2.523 -1.122 -1.170; N 1.104 -1.344 -1.045; C 0.540 -1.993 -2.200; H 2.790 -0.503 -2.042; H 2.913 -0.628 -0.277; H 3.054 -2.077 -1.278; H -0.533 -2.155 -2.071; H 1.001 -2.978 -2.351; H 0.683 -1.425 -3.134; C 1.402 2.573 -0.637; N 0.108 1.942 -0.578; C -0.800 2.444 -1.576; H 2.062 2.165 0.132; H 1.312 3.653 -0.457; H 1.902 2.448 -1.611; H -1.774 1.954 -1.500; H -0.969 3.521 -1.437; H -0.436 2.307 -2.608; C 1.440 -1.167 2.366; N 1.013 0.060 1.745; C 0.744 1.111 2.692; H 1.615 -1.938 1.613; H 2.381 -1.015 2.912; H 0.708 -1.561 3.091; H 0.408 2.013 2.178; H -0.025 0.837 3.434; H 1.653 1.365 3.254"}}, {"species": "H2O", "name": "water", "formula": "H2O", "smiles": "O", "spin": "singlet"}, {"species": "Sn(NMe2)3(OH)", "name": "tris(dimethylamido)(hydroxo)tin", "formula": "C6H19N3OSn", "spin": "singlet", "starts_relaxed": {"by the learned potential": 32, "by DFT, until clearly higher": 2}, "in_PBE0-D3(BJ)": {"bonds_to_the_centre": [{"ligand": "NMe2", "count": 2, "distances_Å": {"Sn–N": 2.021}, "bond_order": 0.77, "relaxed_force_constant_N_per_m": 257, "ligand's_intrinsic_charge_e": -0.37}, {"ligand": "NMe2", "count": 1, "distances_Å": {"Sn–N": 2.004}, "bond_order": 0.81, "relaxed_force_constant_N_per_m": 276, "ligand's_intrinsic_charge_e": -0.36}, {"ligand": "OH", "count": 1, "distances_Å": {"Sn–O": 1.973}, "bond_order": 0.71, "relaxed_force_constant_N_per_m": 308, "ligand's_intrinsic_charge_e": -0.49}], "angles_degrees": {"N–Sn–N": [104, 106, 123], "N–Sn–O": [101, 105, 119]}, "centre's_charge_e": {"intrinsic": 1.57, "Bader": 2.24}, "dipole_moment_D": 1.36, "highest_filled_level_eV": -5.89, "orbital_gap_eV": 5.29, "zero_point_energy_kJ_per_mol": 677.6, "entropy_at_298_K_J_per_mol_K": 566, "strongest_harmonic_infrared_bands_[cm⁻¹,km/mol]": [[608, 97], [990, 312], [1235, 134], [2960, 566], [3011, 309]], "atoms_Å": "Sn 0.000 0.000 0.000; C -2.037 1.574 1.538; N -1.412 1.424 0.247; C -2.308 1.713 -0.847; H -2.934 0.946 1.658; H -2.350 2.616 1.691; H -1.339 1.318 2.337; H -3.214 1.087 -0.839; H -1.807 1.567 -1.806; H -2.638 2.759 -0.802; C -1.304 -2.388 -1.212; N -0.427 -1.959 -0.150; C -0.553 -2.752 1.050; H -1.164 -1.772 -2.103; H -1.077 -3.425 -1.492; H -2.371 -2.352 -0.939; H -0.281 -3.795 0.840; H -1.576 -2.759 1.457; H 0.119 -2.383 1.825; C 1.757 -0.448 -2.391; N 0.883 0.490 -1.732; C 1.168 1.866 -2.050; H 1.520 -1.470 -2.093; H 1.641 -0.379 -3.481; H 2.819 -0.268 -2.164; H 0.499 2.536 -1.507; H 2.204 2.151 -1.807; H 1.026 2.051 -3.123; O 1.073 0.042 1.655; H 1.425 0.911 1.849"}}, {"species": "CH4", "name": "methane", "formula": "CH4", "smiles": "C", "spin": "singlet"}], "run_times": ["search over shapes, conformers and spins, with the learned potential OrbMol-v2, 4 runs (3 to 32 atoms): 13 to 372 s each on 4 vCPUs (AMD EPYC).", "PBE0-D3(BJ) relaxations and vibrations, in the DFT code, 2 runs (30 to 32 atoms): 232 to 274 s each on 16 vCPUs (AMD EPYC).", "single points in four functionals, with PBE0's charges and bond orders, in the DFT code, 3 runs (30 to 35 atoms): 111 to 123 s each on 16 vCPUs (AMD EPYC).", "PBE0-D3(BJ) relaxations and vibrations, in the DFT code, 2 runs (3 to 5 atoms): 7 s each on 4 vCPUs (AMD EPYC).", "single points in four functionals, with PBE0's charges and bond orders, in the DFT code, 2 runs (3 to 5 atoms): 13 to 14 s each on 4 vCPUs (AMD EPYC).", "PBE0 single points without and with spin–orbit coupling, in the DFT code, 2 runs (30 to 32 atoms): 14 to 19 s each on 8 vCPUs (AMD EPYC).", "CCSD(T) in a triple-zeta basis, and MP2 in a quadruple-zeta one, in the DFT code, 3 runs (30 to 35 atoms): 56 to 90 s each on one H200.", "PBE0 single points without and with spin–orbit coupling, in the DFT code, 2 runs (3 to 5 atoms): 3 s each on 4 vCPUs (AMD EPYC).", "CCSD(T) in a triple-zeta basis, and MP2 in a quadruple-zeta one, in the DFT code, 2 runs (3 to 5 atoms): 3 to 5 s each on 4 vCPUs (AMD EPYC).", "search for the saddle point, with the learned potential OrbMol-v2 (35 atoms): 1,251 s on 4 vCPUs (Intel Xeon).", "PBE0-D3(BJ) saddle search and vibrations, in the DFT code (35 atoms): 239 s on 16 vCPUs (AMD EPYC).", "PBE0 single points without and with spin–orbit coupling, in the DFT code (35 atoms): 11 s on 16 vCPUs (AMD EPYC)."]}